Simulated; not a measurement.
{"subject": "A step of wet etching: the Sc–N bond of ScF₂(H₂O)–NHSc(OH)₂(H₂O), attacked in water by HF, with 3 further water molecules", "context": "The cluster is a free molecule that stands for one site of ScN, with no lattice to hold it. A metal starts with at most four neighbours here, fewer than it has in many solids, and so may react far more easily than its film. Its levels include its uptake of water, which is taken to be fast, so they aren't like for like with a nonmetal's. It can take up only the case's own few waters, which it shares with any second metal, so it may still have too few. The etchant is met in dilute HF. Clusters and etchants are crossed systematically, so this needn't be a workable etch, and one step's rate isn't a film's etch rate.", "cluster_smiles": "[OH][Sc]([OH])(<-[OH2])[NH:2][Sc:1](<-[OH2])([F])[F]", "etchant_smiles": "[FH:3]", "numbered_atoms": "1 is the centre, 2 leaves it, and 3 or an atom like it attacks. Protons on N, O, S and halogens are free to move, so the names are of the starting forms.", "total_charge": 0, "method": {"search": "A learned potential (OrbMol-v2), with a correction for the solvent that we fitted to DFT, searched at random for the complexes, intermediates and saddles, with protons passing directly or by way of the other molecules. It kept only paths on which the named etchant breaks the named bond, though a water may bind the centre too, and which leave the cluster's other bonds whole. So an attack by another of the molecules, on another bond or on a capping group may be faster. It also left out structures with a further bridge to a metal, which can be much lower. Most of that search ran on a quicker network that we taught to copy the potential, which then refined the lowest. A second search tried more of the waters on each metal, and other ways of sharing them and their protons, at the minima and saddles of the likelier paths, and a third did so again at those that then seemed to decide the barrier. DFT converged those that seemed clearly lower, and ωB97M-V chose among them. B3LYP-D4 binds each of a metal's ligands about 10 kJ/mol more weakly than ωB97M-V. That, and its liking for H₃O⁺, were then allowed for in choosing those forms, the paths and the side wells. All structures are closed shells, so no path by way of radicals, or of the solid's own electrons and holes, was searched.", "structures_and_vibrations": "B3LYP-D4 in PySCF, in a C-PCM continuum of water with SMD's radii (but at least 2 Å for metals), then converged the lowest candidates, followed each saddle downhill to both its ends by relaxations in short steps, and gave the vibrations, by differences of its forces. Its basis is def2-SVP on H to F, and def2-TZVP on heavier atoms without the main groups' f functions, with diffuse functions on N, chalcogens and halogens. Every structure, vibration and energy here is from DFT or beyond. ", "energies": "Final energies are single points by PySCF, in the def2-TZVPD basis with density fitting, in SMD's continuum of water at 25 °C, with SMD18's radii for Br and I and at least 2 Å for each metal. Elements past Kr have def2's scalar-relativistic core potentials, and there is no other relativity, no spin–orbit coupling and no counterpoise correction. The second continuum is C-PCM, with 1.2 times the van der Waals radii (1.32 Å for H, and at least 2.4 Å for metals) and no surface tensions. The values in a vacuum are on the same structures. There most ions with two or more negative charges don't bind their last electrons, which only the basis holds in. CCSD(T) is a composite estimate of its basis limit in a vacuum, with ωB97M-V's solvation energy added: Hartree–Fock in quadruple zeta, MP2's correlation extrapolated from triple and quadruple zeta (both by PySCF), and Psi4's DLPNO-CCSD(T) less its local MP2 in triple zeta, with its normal cut-offs, but for a tight one on pairs and looser ones on triples. The bases are jun-cc-pV(n+d)Z for H, B to F and Al to Cl, cc-pwCVnZ for the d block, and aug-cc-pwCVnZ less its highest diffuse shell for the heavier p block, with core potentials from Cu on. The d block's outer cores and the heavier p block's d shells are correlated, and other cores are frozen. On 14 small reactions of ours, the local approximation was 0.014 eV (0.6% of their mean size) from canonical CCSD(T) on average, and at most 0.04 eV (3%), and bound every complex a little too weakly.", "charges_and_bond_orders": "Charges, Wiberg's bond orders (both in intrinsic atomic orbitals) and frontier levels are ωB97M-V's in SMD. Atoms are numbered by their lines in that point's own structure, and angles are in degrees.", "free_energies": "A free energy adds to each method's energy the zero-point and thermal terms of a rigid rotor and harmonic oscillator, with Grimme's free-rotor entropy for soft modes, at 1 mol/L. Each state is the lowest arrangement that was found for it, with no symmetry number or entropy of conformers, so values are for one bond. Changes of conformer and of hydrogen bonds, the moves of protons away from an intermediate's centre or within the reactants' and products' complexes, and a metal's uptake of water are all taken to be fast.", "barriers_and_rates": "The barrier is the largest rise in free energy along the path, from the separate reactants, their complex, or any intermediate that is reached before that rise's top. B3LYP-D4, with estimated thermal terms, judges which minima off the path are so reached. But where such a minimum seemed deep enough to raise the barrier, and its way in lay within about 30 kJ/mol of that top, ωB97M-V at 25 °C settles it for all methods. Every method's barrier is along the path that is lowest by ωB97M-V, which needn't be its own lowest. Rates are Eyring's, with no tunnelling or recrossing. The continuum is that of pure water at 25 °C at every temperature, which is a rough stand-in for a hot or concentrated bath, and its own entropy is counted in the energy. Bringing molecules together costs a gas's entropy here, so a barrier from the separate reactants probably grows too fast with temperature, by roughly 15 kJ/mol in 100 K, and these rates give no reliable activation energy."}, "known_errors": "These calculations missed their check against measurements, in every method. On 31 measured rates of molecules in water, ωB97M-V's barriers are 13 kJ/mol (17%) off on average, which is over a hundredfold in rate. It orders 49 of 53 clearly different pairs of molecules' rates rightly, but its differences are about as far off as the measured ones are large. Against 19 etch rates of Si, Ge and their compounds, each taken as one site's barrier, it's 27 kJ/mol (30%) off, and orders only 16 of 21 clear pairs rightly, so it doesn't predict selectivities. Its 22 activation energies are 30 kJ/mol (51%) too low on average. No molecule tested an oxidation, fluoride's attack on Si, or any bond of Si or Ge but Si–O, and nothing tested HfO₂, ZrO₂, a low-k film or any III–V compound but AlN. For metals, ωB97M-V's barriers are 15 kJ/mol (29%) too low on average for eight exchanges on dissolved Al and Ga. Against nine etch rates of metals' oxides they are 44 (54%) too low, and order only 8 of 14 clear pairs rightly. In our own tests, three new searches in place of the one, with an earlier and less thorough way of following them up, moved 102 barriers by 4 kJ/mol (6%) on average, 13 of them by over 10, and by at most 26. Converging and vibrating the structures again in a triple-zeta basis on every atom moved 21 smaller cases' barriers by 1.2 kJ/mol (1.4%) on average, and by at most 4. The forces leave out the grid's response. Adding it, on a finer grid, moved 34 structures' free energies by 0.3 kJ/mol on average (0.4% of a typical barrier), and by at most 3.", "separate_reactants": {"about": "The zero of every level is the cluster alone at 1 mol/L, and the etchant together with its waters at 1 mol/L, each in the continuum. The cluster's form has NH₂(Sc)(Sc) and OH(Sc) in place of the named form's NH(Sc)(Sc) and OH₂(Sc), since none was found that is clearly lower by ωB97M-V. Its metal has taken up no more water there, so the other levels include any that it then binds.", "cluster": {"centre": "Sc6", "centre's_charge": 1.55, "centre's_neighbours": [{"atoms": "Sc6–N5", "group": "NH₂(Sc), which leaves", "length_ang": 2.152, "bond_order": 0.49, "charge": -1.04, "hydrogen_bonds_accepted": 0}, {"atoms": "Sc6–O7", "group": "OH", "length_ang": 1.992, "bond_order": 0.63, "charge": -0.88, "hydrogen_bonds_accepted": 1, "angle_from_the_leaving_atom": 104}, {"atoms": "Sc6–F8", "group": "F", "length_ang": 1.918, "bond_order": 0.66, "charge": -0.62, "hydrogen_bonds_accepted": 0, "angle_from_the_leaving_atom": 110}, {"atoms": "Sc6–F9", "group": "F", "length_ang": 1.91, "bond_order": 0.67, "charge": -0.62, "hydrogen_bonds_accepted": 0, "angle_from_the_leaving_atom": 107}], "highest_filled_eV": -10.775, "lowest_empty_eV": 0.477}, "etchant_with_its_waters": {"molecules": "HF + 3 H₂O", "highest_filled_eV": -11.694}}, "mechanism": "binding first: the metal takes a new group, beside its waters or in place of one, and the bond breaks afterwards", "lowest_path_found": [{"point": "the reactants' complex", "molecules": "Sc₂H₁₄NO₇F₂⁺ + F⁻", "free_energy_at_25_C_kJ_per_mol": {"ωB97M-V": -100.4, "PBE0-D3(BJ)": -79.0, "r²SCAN-D4": -96.2, "LC-ωPBE-D3(BJ)": -89.7, "ωB97M-V in C-PCM": -118.6}, "energy_without_thermal_terms_by_ωB97M-V_kJ_per_mol": -183.0, "centre": "Sc6", "centre's_charge": 1.43, "centre's_neighbours": [{"atoms": "Sc6–N5", "group": "NH₂(Sc), which leaves", "length_ang": 2.199, "bond_order": 0.47, "charge": -1.01, "hydrogen_bonds_accepted": 0}, {"atoms": "Sc6–O7", "group": "OH₂", "length_ang": 2.258, "bond_order": 0.29, "charge": -0.7, "hydrogen_bonds_accepted": 0, "angle_from_the_leaving_atom": 173}, {"atoms": "Sc6–F8", "group": "F", "length_ang": 1.931, "bond_order": 0.66, "charge": -0.61, "hydrogen_bonds_accepted": 0, "angle_from_the_leaving_atom": 100}, {"atoms": "Sc6–F9", "group": "F", "length_ang": 1.975, "bond_order": 0.56, "charge": -0.6, "hydrogen_bonds_accepted": 1, "angle_from_the_leaving_atom": 89}, {"atoms": "Sc6–O11", "group": "OH₂", "length_ang": 2.228, "bond_order": 0.3, "charge": -0.77, "hydrogen_bonds_accepted": 0, "angle_from_the_leaving_atom": 93}, {"atoms": "Sc6–O13", "group": "OH₂", "length_ang": 2.228, "bond_order": 0.31, "charge": -0.75, "hydrogen_bonds_accepted": 0, "angle_from_the_leaving_atom": 87}]}, {"point": "saddle 1", "what": "Between the two ends of its descents, Sc6–F10 forms.", "unstable_mode_per_cm": "120i", "that_mode_mostly_changes": ["Sc6–F10"], "free_energy_at_25_C_kJ_per_mol": {"ωB97M-V": -81.2, "PBE0-D3(BJ)": -55.1, "r²SCAN-D4": -76.6, "LC-ωPBE-D3(BJ)": -70.1, "ωB97M-V in C-PCM": -100.3}, "energy_without_thermal_terms_by_ωB97M-V_kJ_per_mol": -161.9, "centre": "Sc6", "centre's_charge": 1.47, "centre's_neighbours": [{"atoms": "Sc6–N5", "group": "NH₂(Sc), which leaves", "length_ang": 2.191, "bond_order": 0.44, "charge": -1.02, "hydrogen_bonds_accepted": 0}, {"atoms": "Sc6–O7", "group": "OH₂", "length_ang": 2.174, "bond_order": 0.37, "charge": -0.73, "hydrogen_bonds_accepted": 0, "angle_from_the_leaving_atom": 82}, {"atoms": "Sc6–F8", "group": "F", "length_ang": 1.911, "bond_order": 0.69, "charge": -0.6, "hydrogen_bonds_accepted": 0, "angle_from_the_leaving_atom": 106}, {"atoms": "Sc6–F9", "group": "F", "length_ang": 1.94, "bond_order": 0.62, "charge": -0.63, "hydrogen_bonds_accepted": 0, "angle_from_the_leaving_atom": 145}, {"atoms": "Sc6–F10", "group": "F", "length_ang": 2.784, "bond_order": 0.1, "charge": -0.67, "hydrogen_bonds_accepted": 3, "angle_from_the_leaving_atom": 77}, {"atoms": "Sc6–O13", "group": "OH₂", "length_ang": 2.217, "bond_order": 0.32, "charge": -0.73, "hydrogen_bonds_accepted": 0, "angle_from_the_leaving_atom": 93}]}, {"point": "intermediate 1", "what": "an intermediate with the bond whole, and a new group other than water on the metal", "molecules": "Sc₂H₁₄NO₇F₃", "free_energy_at_25_C_kJ_per_mol": {"ωB97M-V": -138.0, "PBE0-D3(BJ)": -103.6, "r²SCAN-D4": -123.9, "LC-ωPBE-D3(BJ)": -122.0, "ωB97M-V in C-PCM": -163.2}, "energy_without_thermal_terms_by_ωB97M-V_kJ_per_mol": -201.0, "centre": "Sc6", "centre's_charge": 1.41, "centre's_neighbours": [{"atoms": "Sc6–N5", "group": "NH₂(Sc), which leaves", "length_ang": 2.207, "bond_order": 0.46, "charge": -1.0, "hydrogen_bonds_accepted": 0}, {"atoms": "Sc6–O7", "group": "OH₂", "length_ang": 2.25, "bond_order": 0.28, "charge": -0.76, "hydrogen_bonds_accepted": 0, "angle_from_the_leaving_atom": 88}, {"atoms": "Sc6–F8", "group": "F", "length_ang": 1.957, "bond_order": 0.61, "charge": -0.65, "hydrogen_bonds_accepted": 0, "angle_from_the_leaving_atom": 95}, {"atoms": "Sc6–F9", "group": "F", "length_ang": 1.967, "bond_order": 0.58, "charge": -0.66, "hydrogen_bonds_accepted": 0, "angle_from_the_leaving_atom": 98}, {"atoms": "Sc6–F10", "group": "F", "length_ang": 2.025, "bond_order": 0.45, "charge": -0.64, "hydrogen_bonds_accepted": 1, "angle_from_the_leaving_atom": 94}, {"atoms": "Sc6–O13", "group": "OH₂", "length_ang": 2.3, "bond_order": 0.27, "charge": -0.71, "hydrogen_bonds_accepted": 0, "angle_from_the_leaving_atom": 172}]}, {"point": "saddle 2", "what": "Between the two ends of its descents, Sc6–N5 breaks and H23 moves from O11 to N5.", "unstable_mode_per_cm": "165i", "that_mode_mostly_changes": ["N5–H23", "N5–Sc6"], "free_energy_at_25_C_kJ_per_mol": {"ωB97M-V": -83.6, "PBE0-D3(BJ)": -59.7, "r²SCAN-D4": -82.0, "LC-ωPBE-D3(BJ)": -72.0, "ωB97M-V in C-PCM": -105.4}, "energy_without_thermal_terms_by_ωB97M-V_kJ_per_mol": -150.0, "centre": "Sc6", "centre's_charge": 1.47, "centre's_neighbours": [{"atoms": "Sc6–N5", "group": "NH₂(Sc), which leaves", "length_ang": 2.867, "bond_order": 0.12, "charge": -1.01, "hydrogen_bonds_accepted": 1}, {"atoms": "Sc6–O7", "group": "OH₂", "length_ang": 2.203, "bond_order": 0.32, "charge": -0.76, "hydrogen_bonds_accepted": 0, "angle_from_the_leaving_atom": 88}, {"atoms": "Sc6–F8", "group": "F", "length_ang": 1.968, "bond_order": 0.53, "charge": -0.61, "hydrogen_bonds_accepted": 1, "angle_from_the_leaving_atom": 79}, {"atoms": "Sc6–F9", "group": "F", "length_ang": 1.914, "bond_order": 0.69, "charge": -0.6, "hydrogen_bonds_accepted": 0, "angle_from_the_leaving_atom": 171}, {"atoms": "Sc6–F10", "group": "F", "length_ang": 1.939, "bond_order": 0.62, "charge": -0.63, "hydrogen_bonds_accepted": 0, "angle_from_the_leaving_atom": 85}, {"atoms": "Sc6–O11", "group": "OH₂", "length_ang": 2.203, "bond_order": 0.3, "charge": -0.77, "hydrogen_bonds_accepted": 0, "angle_from_the_leaving_atom": 61}], "other_changing_bonds": [{"atoms": "N5–H23", "length_ang": 1.615, "bond_order": 0.19}, {"atoms": "O11–H23", "length_ang": 1.044, "bond_order": 0.62}]}, {"point": "the products' complex", "molecules": "ScH₆O₃F₃ + ScH₈NO₄", "free_energy_at_25_C_kJ_per_mol": {"ωB97M-V": -189.6, "PBE0-D3(BJ)": -166.0, "r²SCAN-D4": -185.3, "LC-ωPBE-D3(BJ)": -180.1, "ωB97M-V in C-PCM": -218.5}, "energy_without_thermal_terms_by_ωB97M-V_kJ_per_mol": -256.7, "centre": "Sc6", "centre's_charge": 1.44, "centre's_neighbours": [{"atoms": "Sc6–N5", "group": "NH₃(Sc), which leaves", "length_ang": 6.29, "bond_order": 0, "charge": -0.81, "hydrogen_bonds_accepted": 0}, {"atoms": "Sc6–O4", "group": "OH₂", "length_ang": 2.204, "bond_order": 0.32, "charge": -0.75, "hydrogen_bonds_accepted": 0}, {"atoms": "Sc6–O7", "group": "OH₂", "length_ang": 2.267, "bond_order": 0.27, "charge": -0.72, "hydrogen_bonds_accepted": 0}, {"atoms": "Sc6–F8", "group": "F", "length_ang": 1.946, "bond_order": 0.62, "charge": -0.64, "hydrogen_bonds_accepted": 0}, {"atoms": "Sc6–F9", "group": "F", "length_ang": 1.947, "bond_order": 0.61, "charge": -0.64, "hydrogen_bonds_accepted": 0}, {"atoms": "Sc6–F10", "group": "F", "length_ang": 1.981, "bond_order": 0.54, "charge": -0.59, "hydrogen_bonds_accepted": 1}, {"atoms": "Sc6–O11", "group": "OH₂", "length_ang": 2.211, "bond_order": 0.31, "charge": -0.76, "hydrogen_bonds_accepted": 0}]}], "barrier": {"at_25_C_kJ_per_mol": {"ωB97M-V": 54.5, "PBE0-D3(BJ)": 44.0, "r²SCAN-D4": 41.9, "LC-ωPBE-D3(BJ)": 49.9, "ωB97M-V in C-PCM": 57.8}, "range_over_the_methods_kJ_per_mol": 15.9, "that_range_as_percent_of_ωB97M-V's_barrier": 29, "by_ωB97M-V_it_runs": "from intermediate 1 to saddle 2", "its_parts_by_ωB97M-V_kJ_per_mol": {"energy_in_a_vacuum": 67.7, "the_continuum": -16.7, "zero_point_energy": -1.5, "thermal_enthalpy": -4.9, "minus_T_times_entropy": 9.8}, "the_same_rise_by_the_structures'_B3LYP-D4_kJ_per_mol": 49.6}, "rates": [{"celsius": 25, "barrier_by_ωB97M-V_kJ_per_mol": 54.5, "log10_of_the_rate_per_second_with_1_mol_per_L_of_etchant": {"ωB97M-V": 3.3, "PBE0-D3(BJ)": 5.1, "r²SCAN-D4": 5.5, "LC-ωPBE-D3(BJ)": 4.0, "ωB97M-V in C-PCM": 2.7}}, {"celsius": 80, "barrier_by_ωB97M-V_kJ_per_mol": 56.0, "log10_of_the_rate_per_second_with_1_mol_per_L_of_etchant": {"ωB97M-V": 4.6, "PBE0-D3(BJ)": 6.1, "r²SCAN-D4": 6.4, "LC-ωPBE-D3(BJ)": 5.3, "ωB97M-V in C-PCM": 4.1}}], "net_reaction": {"about": "That bond's reaction with the neutral reagent, between separate molecules in the continuum with no explicit water, each at 1 mol/L but for water, which is pure. The form of [OH][Sc]([OH])(<-[OH2])[NH][Sc](<-[OH2])([F])[F] that is used has NH₂(Sc)(Sc) and OH(Sc) in place of the named form's NH(Sc)(Sc) and OH₂(Sc), since none was found that is clearly lower by ωB97M-V. The form of [NH2][Sc]([OH])([OH])<-[OH2] that is used has NH₃(Sc) and OH(Sc) in place of the named form's NH₂(Sc) and OH₂(Sc), since none was found that is clearly lower by ωB97M-V. Against eight measured equilibria, ωB97M-V's net reactions are 28 kJ/mol (109%) too favourable for the four in which HF replaces a borate's OH, and 6 (47%) off on average for the rest. Against the NBS tables (Wagman et al., J. Phys. Chem. Ref. Data 11, Suppl. 2, 1982), ωB97M-V in SMD hydrates a lone HF 14 kJ/mol (43%) too weakly, and a water 4 kJ/mol (16%) too strongly, which by itself makes the side with HF too high.", "smiles": "F + [OH][Sc]([OH])(<-[OH2])[NH][Sc](<-[OH2])([F])[F] >> [NH2][Sc]([OH])([OH])<-[OH2] + [OH2]->[Sc]([F])([F])[F]", "free_energy_at_25_C_kJ_per_mol": {"ωB97M-V": -113.5, "PBE0-D3(BJ)": -105.8, "r²SCAN-D4": -113.3, "LC-ωPBE-D3(BJ)": -114.2, "CCSD(T)": -110.4, "ωB97M-V in C-PCM": -104.9}, "energy_without_thermal_terms_by_ωB97M-V_kJ_per_mol": -99.7}, "starts_in_the_search": 11757, "series": ["MF₂(H₂O)–NHM(OH)₂(H₂O), in which what changes is the element M", "ScF₂(H₂O)–NHSc(OH)₂(H₂O) with each etchant"], "structures_ang": {"the separate cluster": ["O -0.539 1.293 -2.183", "Sc 0.206 -0.291 -1.379", "O 0.479 -1.817 -2.525", "O 1.953 0.216 -0.275", "N -1.124 -0.804 0.246", "Sc -0.887 0.396 2.017", "O 1.046 0.877 2.007", "F -1.377 -0.634 3.559", "F -2.022 1.917 1.810", "H -0.835 1.536 -3.070", "H 0.369 -1.975 -3.472", "H 2.707 -0.392 -0.223", "H 1.711 0.511 0.684", "H -0.991 -1.793 0.490", "H -2.097 -0.730 -0.074", "H 1.401 1.692 2.391"], "the reactants' complex": ["O -2.003 -0.865 -1.543", "Sc -1.982 -0.211 0.534", "O -3.849 0.299 0.709", "O -1.181 -1.984 1.023", "N -0.554 1.330 -0.059", "Sc 1.552 0.761 0.216", "O 3.653 -0.056 0.349", "F 2.371 2.509 0.202", "F 1.217 0.544 2.150", "F 0.249 -1.341 -2.566", "O 1.134 -1.406 -0.093", "O -1.383 0.427 2.589", "O 1.701 0.654 -2.004", "H -2.547 -0.376 -2.180", "H -4.605 -0.111 1.148", "H -1.112 -1.057 -1.999", "H -1.146 -2.273 1.945", "H -0.718 2.175 0.499", "H 3.821 -0.971 0.074", "H 4.399 0.468 0.015", "H 0.868 -1.567 -1.036", "H -0.707 1.612 -1.032", "H 0.332 -1.723 0.428", "H -1.731 1.274 2.909", "H -0.394 0.507 2.604", "H 1.118 -0.080 -2.379", "H 1.498 1.460 -2.502"], "saddle 1": ["O -1.141 -1.630 -1.178", "Sc -1.389 -0.116 0.483", "O -3.154 0.544 -0.046", "O 0.370 -1.409 1.186", "N -0.126 1.128 -0.825", "Sc 2.048 1.077 -0.554", "O 1.503 1.696 1.457", "F 2.689 2.796 -1.088", "F 3.541 0.082 0.181", "F 1.412 -1.563 -1.169", "O -2.450 -1.739 1.655", "O -0.866 1.023 2.087", "O 2.388 0.255 -2.585", "H -1.572 -1.400 -2.015", "H -4.042 0.231 0.169", "H -0.158 -1.684 -1.366", "H 0.944 -0.954 1.821", "H -0.404 2.104 -0.673", "H 2.119 1.560 2.192", "H 0.938 -1.595 0.389", "H -3.342 -2.012 1.388", "H -0.348 0.937 -1.806", "H -1.970 -2.555 1.866", "H -1.424 1.774 2.333", "H 0.552 1.469 1.794", "H 2.002 -0.638 -2.367", "H 1.881 0.617 -3.329"], "intermediate 1": ["O -1.548 -0.652 -1.210", "Sc -0.022 0.638 -1.432", "O 0.794 -0.055 -3.097", "O -0.683 1.909 0.312", "N 1.316 -0.255 0.061", "Sc 0.650 -1.140 1.970", "O -1.015 -2.138 0.831", "F 2.026 -0.254 3.043", "F 1.575 -2.869 1.821", "F -0.732 0.302 2.305", "O -1.443 2.089 -2.489", "O 1.357 2.430 -1.729", "O -0.328 -2.083 3.825", "H -0.813 -3.037 0.531", "H 0.486 -0.845 -3.561", "H -1.947 -1.118 -1.958", "H -0.774 1.362 1.143", "H 2.021 0.450 0.302", "H -1.278 -1.612 -0.001", "H -1.511 2.401 0.208", "H -1.037 2.746 -3.076", "H 1.845 -0.986 -0.428", "H -2.168 1.695 -2.999", "H 2.178 2.292 -2.228", "H 1.601 2.965 -0.957", "H 0.182 -2.737 4.329", "H -0.731 -1.498 4.486"], "saddle 2": ["O 1.202 -0.237 -1.551", "Sc -0.433 -1.076 -0.694", "O -1.873 -2.513 0.354", "O -1.631 -1.091 -2.259", "N -1.268 0.642 0.313", "Sc 0.673 2.484 1.340", "O 2.118 1.617 -0.079", "F 1.002 0.923 2.491", "F 1.969 3.829 1.762", "F -0.804 3.199 2.373", "O -0.449 3.009 -0.481", "O 0.702 -1.354 1.247", "O 0.532 -3.110 -1.103", "H 1.206 -0.016 -2.493", "H -2.819 -2.383 0.184", "H -1.788 -2.595 1.317", "H -2.542 -1.404 -2.326", "H -2.237 0.778 0.006", "H 1.777 0.880 -0.719", "H 2.624 2.241 -0.620", "H 0.059 2.964 -1.306", "H -1.354 0.525 1.327", "H -0.873 2.066 -0.339", "H 1.543 -1.834 1.204", "H 0.875 -0.534 1.778", "H 1.499 -3.139 -1.178", "H 0.287 -3.869 -0.550"], "the products' complex": ["O 1.435 -0.251 -3.743", "Sc 0.426 -0.155 -2.055", "O 0.120 1.554 -1.044", "O -0.979 -1.199 1.264", "N -1.523 0.250 -3.222", "Sc 0.473 -0.386 2.708", "O -1.412 0.411 3.683", "F 0.264 -1.915 3.893", "F 1.607 0.679 3.880", "F 1.905 -1.136 1.563", "O 0.280 1.465 1.513", "O 2.281 -0.554 -0.919", "O -0.400 -1.760 -1.181", "H -1.588 1.362 3.601", "H -0.758 -1.448 0.298", "H -1.896 -0.887 1.275", "H 0.205 1.512 0.492", "H -1.482 1.111 -3.775", "H -1.577 0.189 4.613", "H 1.225 0.219 -4.561", "H -0.454 2.271 -1.346", "H -1.744 -0.504 -3.878", "H -2.332 0.342 -2.602", "H 2.177 -0.769 0.049", "H 3.020 0.069 -0.990", "H -0.111 -2.675 -1.299", "H 0.839 2.207 1.785"]}, "run_times": ["search by a learned potential (OrbMol-v2) plus a model of solvation (27 atoms): 711 s on 32 vCPUs (AMD EPYC).", "convergence of saddles, with the descents to their ends, by B3LYP-D4 in C-PCM water, in PySCF, 4 runs (27 atoms): 536 to 753 s each on 16 vCPUs (AMD EPYC).", "relaxation of the lowest candidates by B3LYP-D4 in C-PCM water, in PySCF, 6 runs (27 atoms): 292 to 778 s each on 16 vCPUs (AMD EPYC, Intel Xeon).", "search by a learned potential (OrbMol-v2) plus a model of solvation, 10 runs (11 to 27 atoms): 44 to 2,088 s each on 16 vCPUs (AMD EPYC, Intel Xeon).", "vibrations by B3LYP-D4 in C-PCM water, in PySCF, 6 runs (27 atoms): 617 to 860 s each on 32 vCPUs (AMD EPYC, Intel Xeon).", "def2-TZVPD single points in PySCF, in four functionals in SMD water, and in ωB97M-V also in C-PCM and a vacuum, 10 runs (27 atoms): 838 to 1,068 s each on 8 vCPUs (AMD EPYC, Intel Xeon).", "relaxation of the lowest candidates by B3LYP-D4 in C-PCM water, in PySCF (16 atoms): 419 s on 8 vCPUs (AMD EPYC).", "vibrations by B3LYP-D4 in C-PCM water, in PySCF (16 atoms): 328 s on 16 vCPUs (AMD EPYC).", "relaxation of the lowest candidates by B3LYP-D4 in C-PCM water, in PySCF, 8 runs (2 to 11 atoms): 12 to 139 s each on 4 vCPUs (AMD EPYC, Intel Xeon).", "vibrations by B3LYP-D4 in C-PCM water, in PySCF, 5 runs (2 to 11 atoms): 7 to 174 s each on 4 vCPUs (AMD EPYC, Intel Xeon).", "def2-TZVPD single points in PySCF, in four functionals in SMD water, and in ωB97M-V also in C-PCM and a vacuum, 6 runs (2 to 16 atoms): 11 to 558 s each on 4 vCPUs (AMD EPYC, Intel Xeon).", "search by a learned potential (OrbMol-v2) plus a model of solvation, 2 runs (2 to 7 atoms): 11 to 138 s each on 4 vCPUs (AMD EPYC)."]}